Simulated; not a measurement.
{"formula": "Sc2TiNi9", "space_group": "P4/mmm", "property": "relaxed structure and formation energy", "method": {"name": "r²SCAN", "program": "dft", "known_error": "On magnetic metals in our tests, it missed measured formation enthalpies by 0.08 eV per atom and volumes by 2% on average. Its competing phases and elements may have used any of our builds. Put on one zero, their energies agreed within 0.13 meV per atom in nine of ten, but about one magnetic run in fifty ended in another state."}, "notes": ["A learned potential took the relaxation's first steps, and DFT finished it. No distortion of lower symmetry was looked for, except any that an order of spins or orbitals brings, so the crystal may be unstable against one.", "The hull is built from a list of measured and predicted phases of these elements, in the same method. Most of those were relaxed by a learned potential and then loosely by DFT, which in a few left the potential's cell as it was.", "In our tests the cohesive energies of 22 transition metals missed by 0.4 eV per atom on average, and a compound carries its elements' errors in proportion.", "The states at the Fermi level are averaged over about 0.1 eV.", "A label such as Ni1 counts that element's sites, in the structure's order.", "The formation energy is relative to hcp Sc (ferromagnetic in r²SCAN, unlike the real metal; the moments lower that metal by about 40 meV per Sc atom), ω-Ti (lower in r²SCAN than its usual form) and ferromagnetic fcc Ni.", "Our list of phases has no other structure of this formula, so none was compared."], "caution": "Some of these results are doubtful; see the notes after them.", "structure": {"cell": {"a": 3.64, "c": 10.89}, "sites": [["Sc", "2g", 0, 0, 0.3312], ["Ti", "1a", 0, 0, 0], ["Ni", "1c", 0.5, 0.5, 0], ["Ni", "2e", 0, 0.5, 0.5], ["Ni", "2h", 0.5, 0.5, 0.329], ["Ni", "4i", 0, 0.5, 0.1581]], "relaxed_in": "r²SCAN", "before_relaxation": {"source": "a calculated one from the Alexandria database", "space_group": "P4/mmm", "cell": {"a": 3.675, "c": 11.025}, "sites": [["Sc", "2g", 0, 0, 0.3314], ["Ti", "1a", 0, 0, 0], ["Ni", "1c", 0.5, 0.5, 0], ["Ni", "2e", 0, 0.5, 0.5], ["Ni", "2h", 0.5, 0.5, 0.3292], ["Ni", "4i", 0, 0.5, 0.1581]]}}, "values": {"formation_energy_eV_per_atom": -0.399, "energy_above_hull_meV_per_atom": 24, "cohesive_energy_eV_per_atom": 4.95, "band_gap_eV": 0.0, "states_at_fermi_level_per_eV_per_atom": 0.68, "unenhanced_sommerfeld_coefficient_mJ_per_K2_per_mol_of_atoms": 1.61, "density_g_per_cm3": 7.66, "volume_Å3_per_atom": 12.03, "magnetic_order": "ferromagnetic", "kind_of_order_is_decided_in_this_method": false, "net_moment_μB_per_formula_unit": 1.13, "dimensions_of_bonding": 3, "is_polar": false, "nearest_neighbours_Å": {"Ni–Ni": 2.51, "Ti–Ni": 2.51, "Sc–Ni": 2.57}, "neighbours": {"Sc": "12 Ni (4 at 2.57, 4 at 2.59 and 4 at 2.62 Å) [cuboctahedron]", "Ti": "12 Ni (8 at 2.51 and 4 at 2.57 Å) [cuboctahedron]", "Ni1": "8 Ni at 2.51 Å and 4 Ti at 2.57 Å [cuboctahedron]", "Ni2": "8 Ni (4 at 2.57 and 4 at 2.60 Å) and 4 Sc at 2.59 Å [cuboctahedron]", "Ni3": "4 Sc at 2.57 Å and 8 Ni at 2.60 Å [cuboctahedron]", "Ni4": "2 Ti at 2.51 Å, 8 Ni (2 at 2.51, 4 at 2.57 and 2 at 2.60 Å) and 2 Sc at 2.62 Å [cuboctahedron]"}, "shortest_distances_of_other_pairs_Å": {"Sc–Ti": 3.61, "Sc–Sc": 3.64, "Ti–Ti": 3.64}, "lowest_mixture_of_other_formulas": [{"formula": "ScNi3", "space_group": "R-3m", "share_of_atoms": 0.667, "formation_energy_eV_per_atom": -0.401, "structure_is_by_analogy": true}, {"formula": "TiNi3", "space_group": "P6_3/mmc", "share_of_atoms": 0.333, "formation_energy_eV_per_atom": -0.465, "structure_is_from": "the Materials Project"}], "energy_above_that_mixture_meV_per_atom": 24}, "notes_on_the_results": {"notes": ["The relaxed crystal is itself among the listed phases, one from Alexandria.", "The magnetic order is undecided, since the lowest states are too close to rank with confidence. DFT often gives a metal weak moments that the real one lacks, so this one's may not be real."]}, "run_times": {"relaxation_and_ground_state": ["The learned potential PET-OMat, first guess at the structure, which DFT may not use (12 atoms): 8 s on 4 vCPUs (AMD EPYC).", "r²SCAN single point, 8 runs (12 atoms): from 11 s (256 k-points, light settings) to 33 s (784 k-points) on 4 vCPUs (AMD EPYC), summing to 3.0 min.", "r²SCAN single point, 5 runs (spin-polarised): from 13 s (12 atoms, 588 k-points) to 52 s (24 atoms, 128 k-points, light settings) on 16 vCPUs (AMD EPYC), summing to 2.6 min.", "r²SCAN relaxation (12 atoms, 256 k-points, spin-polarised, 5 steps): 15 s on 16 vCPUs (AMD EPYC).", "r²SCAN single point with band energies (12 atoms, 784 k-points, bands at 156 k-points, spin-polarised): 28 s on 16 vCPUs (AMD EPYC).", "Together these used 66 vCPU-minutes."]}}